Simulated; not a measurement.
{"formula": "Zr3AgN", "space_group": "Cmcm", "property": "electric field gradients and quadrupole couplings", "method": {"name": "r²SCAN", "program": "dft", "known_error": "In our tests on 74 crystals, 83 quadrupole couplings of various elements lay typically 10% from the measured ones, and within 25% four times in five, though small ones can be far off."}, "notes": ["The gradients are for atoms at rest. Vzz is the tensor's principal value of largest size. A coupling is the size of eQVzz/h, for the isotope's tabulated quadrupole moment Q (Stone, IAEA, INDC(NDS)-0833, 2021). A site's number counts its element's sites in the structure's order."], "caution": "Some of these results are doubtful; see the notes after them.", "structure": {"cell": {"a": 3.342, "b": 11.696, "c": 9.062}, "sites": [["Zr", "4c", 0, 0.0461, 0.25], ["Zr", "8f", 0, 0.3768, 0.0473], ["Ag", "4c", 0, 0.7494, 0.25], ["N", "4a", 0, 0, 0]], "relaxed_in": "r²SCAN", "starting_structure": "a calculated one from the Alexandria database"}, "values": {"sites": {"Zr1": {"Vzz_1e21_V_per_m2": 7.13, "asymmetry": 0.34, "isotope": "91Zr", "quadrupole_coupling_size_MHz": 30.3, "highest_NQR_line_MHz": 8.9}, "Zr2": {"Vzz_1e21_V_per_m2": 5.09, "asymmetry": 0.13, "isotope": "91Zr", "quadrupole_coupling_size_MHz": 21.7, "highest_NQR_line_MHz": 6.47}, "Ag": {"Vzz_1e21_V_per_m2": 9.95, "asymmetry": 0.45}, "N": {"Vzz_1e21_V_per_m2": 0.51, "asymmetry": 0.02, "Vzz_axis": "towards a neighbouring Zr", "isotope": "14N", "quadrupole_coupling_size_MHz": 0.253, "highest_NQR_line_MHz": 0.19}}}, "ground_state": {"method": "r²SCAN", "program": "dft", "energy_above_hull_meV_per_atom": 0, "magnetic_order": "none"}, "notes_on_the_results": {"notes": ["Among the atoms of N, Vzz lies along 2 different directions.", "By Löwdin's projections, N's p orbital along the axis of Vzz holds 1.40 electrons, and the two across it 1.40 each on average. These counts move charge from anions to cations, so they compare only between sites with like neighbours, and to about 0.03 electron. In our tests an imbalance of under 0.2 electron followed the gradient poorly.", "At Zr1, Zr2 and Ag, a coarser mesh of k-points may change the gradient by up to a quarter, or by 0.04 × 10²¹ V/m² where it is small."]}, "run_times": {"this_property": ["r²SCAN single point with electric field gradients, 2 runs (10 atoms): 13 s (1,176 k-points) and 23 s (2,304 k-points) on 16 vCPUs (AMD EPYC).", "r²SCAN single point (10 atoms, 576 k-points): 41 s on 4 vCPUs (AMD EPYC).", "Together these used 12 vCPU-minutes."]}}